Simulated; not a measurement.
{"formula": "Zr3IrGa3", "space_group": "Cmcm", "property": "electric field gradients and quadrupole couplings", "method": {"name": "r²SCAN", "program": "dft", "known_error": "These runs use's own PAW data, which differ from the ground state's."}, "notes": ["The gradients are for atoms at rest. Vzz is the tensor's principal value of largest size. A coupling is the size of eQVzz/h, for the isotope's tabulated quadrupole moment Q (Stone, IAEA, INDC(NDS)-0833, 2021). A site's number counts its element's sites in the structure's order.", "Spin–orbit coupling is left out, which can move the gradients at and beside Ir. In our tests it moved some heavy elements' by next to nothing, and Bi's in Bi₂Se₃ by over half."], "structure": {"cell": {"a": 3.767, "b": 10.172, "c": 13.24}, "sites": [["Zr", "4c", 0, 0.0074, 0.25], ["Zr", "8f", 0, 0.3092, 0.0969], ["Ir", "4a", 0, 0, 0], ["Ga", "4c", 0, 0.7385, 0.25], ["Ga", "8f", 0, 0.4097, 0.6028]], "relaxed_in": "r²SCAN", "starting_structure": "a calculated one from the Alexandria database"}, "values": {"sites": {"Zr1": {"Vzz_1e21_V_per_m2": 0.9, "asymmetry": 0.71, "isotope": "91Zr", "quadrupole_coupling_size_MHz": 3.84, "highest_NQR_line_MHz": 1.06}, "Zr2": {"Vzz_1e21_V_per_m2": 3.31, "asymmetry": 0.19, "isotope": "91Zr", "quadrupole_coupling_size_MHz": 14.1, "highest_NQR_line_MHz": 4.19}, "Ir": {"Vzz_1e21_V_per_m2": -12.0, "asymmetry": 0.36, "Vzz_axis": "at 77° to its shortest bond (to Ga)", "isotope": "191Ir", "quadrupole_coupling_size_MHz": 237, "highest_NQR_line_MHz": 121}, "Ga1": {"Vzz_1e21_V_per_m2": -2.52, "asymmetry": 0.11, "isotope": "69Ga", "quadrupole_coupling_size_MHz": 10.4, "highest_NQR_line_MHz": 5.21}, "Ga2": {"Vzz_1e21_V_per_m2": 2.25, "asymmetry": 0.59, "isotope": "69Ga", "quadrupole_coupling_size_MHz": 9.3, "highest_NQR_line_MHz": 4.91}}}, "ground_state": {"method": "r²SCAN", "program": "dft", "energy_above_hull_meV_per_atom": 68, "magnetic_order": "none"}, "notes_on_the_results": {"notes": ["By Löwdin's projections in the DFT code, Ir's d orbitals hold 7.95 electrons, and dxy + dx²−y² − (dxz + dyz)/2 − dz² is −0.09, with z along the axis of Vzz. These counts move charge from anions to cations, so they compare only between sites with like neighbours, and to about 0.03 electron. A positive imbalance makes Vzz more positive, but uneven p orbitals, which aren't counted, often outweigh it.", "The gradient at Ir is less sure than the known error says.", "At Zr1, Zr2, Ga1 and Ga2, a coarser mesh of k-points may change the gradient by up to a quarter, or by 0.04 × 10²¹ V/m² where it is small."]}, "run_times": {"this_property": ["r²SCAN single point with electric field gradients (14 atoms, 864 k-points): 3.3 min on 4 vCPUs (Intel Xeon).", "r²SCAN single point with electric field gradients on a coarser k-mesh as a check (14 atoms, 450 k-points): 29 s on 4 vCPUs (Intel Xeon).", "r²SCAN single point (14 atoms, 450 k-points): 21 s on 16 vCPUs (AMD EPYC).", "Together these used 21 vCPU-minutes."]}}